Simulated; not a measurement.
{"material": "GaN with Mg on 8.33% of the cation sites and Nb on 4.17% of the cation sites, stress-free", "wanted": "its permittivity, stiffness and piezoelectric constants", "series": ["GaN with 2n Mg on cation sites and n Nb on cation sites, in a cell of 48 formula units, stress-free: the number n changes", "GaN with 4 X on cation sites and 2 Nb on cation sites, in a cell of 48 formula units, stress-free: the element X changes", "GaN with 4 Mg on cation sites and 2 X on cation sites, in a cell of 48 formula units, stress-free: the element X changes"], "method": "Plane-wave PAW DFT in our DFT code, at 0 K, in a neutral periodic cell of 48 formula units, Ga42Mg4Nb2N48, with a smooth cutoff centred at 570 eV (510 in HSE06). Structures were searched with the learned potential PET-MAD, and relaxed on the forces of r²SCAN+rVV10. The cations are in one fixed quasi-random arrangement. The cell's a and c are relaxed, and it keeps its hexagonal shape. Values in r²SCAN, PBEsol, LDA and HSE06 are each relaxed again in that functional, on its own lattice. Gaps are between the last filled and the first empty level on four k-points that include Γ, after a search for lower electronic states. Optical permittivities and Born charges are by perturbation theory, on k-points that our DFT code refines. The ions' harmonic response, the stiffness and the Berry phases are by finite differences on a shifted 2×2×2 k-mesh, and in HSE06 on those four points.", "definitions": "Permittivities are relative and at fixed strain, stiffnesses are at fixed field, and piezoelectric constants are the proper ones. All are those of one domain, with no part from moving walls, hopping defects or a change of phase. Axis 3 is c, from a cation to the anion that it bonds along c, and the tensors are averaged about it. d33f = e33/C33 and e31f = e31 − e33·C13/C33 are a clamped film's, kt² = e33²/(e33² + ε₀·ε33·C33), and the sound speed is the longitudinal one at open circuit. The effective polar frequency is that at which one vibration with all the Born charges' strength would give the ions' part of the permittivity. The shifts are means along axis 3, for a field or a strain along it, and linearity is tested only there. Coordinations are Hoppe's effective ones.", "known_errors": ["Mean errors of r²SCAN+rVV10 against measurements at room temperature, with marks that were set beforehand: undoped wurtzites' stiffness, 5% on 15 values (mark 10%); undoped wurtzites' piezoelectric constants, 17% on 6 values (mark 20%); undoped wurtzites' static permittivity, 8% on 5 values (mark 15%); d33 in wurtzite alloys other than AlScN, 57% on 4 values (mark 30%), which misses; their gain in d33, 37% on 6 changes with doping (mark 50%); wurtzites' optical permittivity, 12% on 11 values (mark 10%) and 37% on 5 changes with doping (mark 50%), which misses.", "For GaN alone, the sizes were off by these amounts: static permittivity +0 to +1% (2 values); stiffness −2 to +5% (5 values); optical permittivity +1% (1 value).", "Most alloys' measured values are films' or resonators', and laboratories differ by up to about half, so that error may not all be the method's. Strained films, GaN's piezoelectric constants and hosts other than AlN, GaN and ZnO weren't checked against measurements.", "Against denser k-meshes, in three alloys, the semilocal permittivities, stiffnesses and e33 moved by 0.2% at most, and the shears' e by under 2%.", "In 8 polar cells VASP, along our DFT code's patterns of shifts, differed on average by 12.6% in the ions' part of ε33, 1.2% in e33 and 0.3% in C33.", "In 12 nitride alloys, the standard deviation between two or three quasi-random arrangements was 0 to 8% in e33, 1 to 12% in d33f and 0 to 5% in ε33."], "phases": {"wurtzite": {"static_permittivity_33": {"r²SCAN+rVV10": 11.2, "r²SCAN": 11.29, "PBEsol": 11.93, "LDA": 11.45, "HSE06": 10.95}, "static_permittivity_11": {"r²SCAN+rVV10": 9.98, "r²SCAN": 10.05, "PBEsol": 10.61, "LDA": 10.22, "HSE06": 9.72}, "optical_permittivity_33": {"r²SCAN+rVV10": 5.69, "r²SCAN": 5.68, "PBEsol": 6.22, "LDA": 6.04, "HSE06": 5.33}, "optical_permittivity_11": {"r²SCAN+rVV10": 5.51, "r²SCAN": 5.49, "PBEsol": 6.0, "LDA": 5.83, "HSE06": 5.18}, "e33_C_per_m2": {"r²SCAN+rVV10": 0.94, "r²SCAN": 0.87, "PBEsol": 0.9, "LDA": 0.98, "HSE06": 0.9}, "e31_C_per_m2": {"r²SCAN+rVV10": -0.43, "r²SCAN": -0.4, "PBEsol": -0.42, "LDA": -0.46, "HSE06": -0.4}, "e15_C_per_m2": {"r²SCAN+rVV10": -0.29, "r²SCAN": -0.26, "PBEsol": -0.28, "LDA": -0.31, "HSE06": -0.27}, "d33_pm_per_V": {"r²SCAN+rVV10": 3.7, "r²SCAN": 3.4, "PBEsol": 3.8, "LDA": 3.9, "HSE06": 3.5}, "d31_pm_per_V": {"r²SCAN+rVV10": -1.7, "r²SCAN": -1.6, "PBEsol": -1.8, "LDA": -1.9, "HSE06": -1.6}, "d15_pm_per_V": {"r²SCAN+rVV10": -3.3, "r²SCAN": -2.9, "PBEsol": -3.4, "LDA": -3.5, "HSE06": -3.0}, "d33f_pm_per_V": {"r²SCAN+rVV10": 2.66, "r²SCAN": 2.49, "PBEsol": 2.72, "LDA": 2.76, "HSE06": 2.57}, "e31f_C_per_m2": {"r²SCAN+rVV10": -0.7, "r²SCAN": -0.64, "PBEsol": -0.69, "LDA": -0.75, "HSE06": -0.66}, "thickness_coupling_kt2_percent": {"r²SCAN+rVV10": 2.5, "r²SCAN": 2.1, "PBEsol": 2.3, "LDA": 2.6, "HSE06": 2.3}, "C33_GPa": {"r²SCAN+rVV10": 353, "r²SCAN": 350, "PBEsol": 333, "LDA": 355, "HSE06": 352}, "C11_GPa": {"r²SCAN+rVV10": 334, "r²SCAN": 331, "PBEsol": 314, "LDA": 334, "HSE06": 337}, "C12_GPa": {"r²SCAN+rVV10": 132, "r²SCAN": 128, "PBEsol": 124, "LDA": 134, "HSE06": 129}, "C13_GPa": {"r²SCAN+rVV10": 102, "r²SCAN": 99, "PBEsol": 97, "LDA": 105, "HSE06": 100}, "C44_GPa": {"r²SCAN+rVV10": 89, "r²SCAN": 89, "PBEsol": 83, "LDA": 87, "HSE06": 92}, "sound_speed_along_c_km_per_s": {"r²SCAN+rVV10": 7.88, "r²SCAN": 7.86, "PBEsol": 7.67, "LDA": 7.83, "HSE06": 7.89}, "gap_eV": {"r²SCAN+rVV10": 2.32, "r²SCAN": 2.32, "PBEsol": 1.85, "LDA": 2.06, "HSE06": 3.17}, "lattice_constants_A": {"r²SCAN+rVV10": [3.204, 5.191], "r²SCAN": [3.21, 5.202], "PBEsol": [3.209, 5.202], "LDA": [3.179, 5.156], "HSE06": [3.211, 5.194]}, "what_explains_them_in_r²SCAN+rVV10": {"c_over_a": 1.62, "mean_u": 0.3779, "least_and_most_buckling_of_a_column_A": [0.57, 0.66], "volume_per_cation_site_A3": 23.07, "density_g_per_cm3": 5.824, "by_element": {"Ga": {"coordination": 4.0, "bond_A": 1.946, "bader_charge_e": 1.66, "born_charge_11_33_e": [2.66, 2.79], "shift_against_N_pm_per_MV_per_cm": 0.25, "shift_against_N_pm_per_percent_of_strain": 0.84}, "Mg": {"coordination": 4.0, "bond_A": 2.043, "bader_charge_e": 1.7, "born_charge_11_33_e": [1.9, 2.0], "shift_against_N_pm_per_MV_per_cm": 0.26, "shift_against_N_pm_per_percent_of_strain": 1.5}, "Nb": {"coordination": 3.9, "bond_A": 1.945, "bader_charge_e": 2.37, "born_charge_11_33_e": [3.77, 4.42], "shift_against_N_pm_per_MV_per_cm": 0.26, "shift_against_N_pm_per_percent_of_strain": 1.67}, "N": {"coordination": 4.0, "bond_A": 1.954, "bader_charge_e": -1.69, "born_charge_11_33_e": [-2.65, -2.79]}}, "largest_shear_stress_that_the_held_shape_leaves_GPa": 0.2, "effective_polar_frequency_11_33_per_cm": [544, 516], "ions'_part_of_the_permittivity_33": {"linear": 5.5, "between fields of ±1 MV/cm": 5.51}, "with_the_ions_clamped": {"e33_C_per_m2": -0.86, "C33_GPa": 436}, "ions'_part_of_e33_C_per_m2": {"linear": 1.8, "between strains of ±0.5%": 1.8}}}}, "changes": {"from": "GaN, stress-free", "the wurtzite phase's static permittivity along c": {"r²SCAN+rVV10": 0.66, "r²SCAN": 0.66, "PBEsol": 0.74, "LDA": 0.75, "HSE06": 0.67, "methods_agree_on_the_sign": "yes"}, "the wurtzite phase's e33, in C/m²": {"r²SCAN+rVV10": 0.15, "r²SCAN": 0.14, "PBEsol": 0.15, "LDA": 0.17, "HSE06": 0.13, "methods_agree_on_the_sign": "yes"}, "the wurtzite phase's d33 with its plane clamped, in pm/V": {"r²SCAN+rVV10": 0.7, "r²SCAN": 0.67, "PBEsol": 0.76, "LDA": 0.78, "HSE06": 0.65, "methods_agree_on_the_sign": "yes"}, "the wurtzite phase's thickness coupling kt², in %": {"r²SCAN+rVV10": 0.9, "r²SCAN": 0.7, "PBEsol": 0.8, "LDA": 0.9, "HSE06": 0.7, "methods_agree_on_the_sign": "yes"}, "the wurtzite phase's C33, in GPa": {"r²SCAN+rVV10": -51, "r²SCAN": -49, "PBEsol": -49, "LDA": -54, "HSE06": -49, "methods_agree_on_the_sign": "yes"}}, "r²SCAN+rVV10_structure_of_the_wurtzite_phase": {"cell_A": [[9.611, 0.0, 0.0], [0.0, 11.098, 0.0], [0.0, 0.0, 10.382]], "fractional_positions": {"Ga": "0.0000 0.0020 0.0005; 0.1664 0.2488 0.0002; 0.9992 0.1667 0.2501; 0.1625 0.4151 0.2524; 0.0007 0.0008 0.4991; 0.1667 0.2508 0.4973; 0.9998 0.1676 0.7490; 0.1616 0.4128 0.7522; 0.0007 0.4993 0.0017; 0.1620 0.7528 0.0030; 0.0066 0.6630 0.2515; 0.1665 0.9182 0.2524; 0.9981 0.4959 0.5006; 0.1640 0.7532 0.4935; 0.9956 0.6635 0.7498; 0.1658 0.9230 0.7522; 0.3328 0.0019 0.0004; 0.5004 0.2497 0.0004; 0.3322 0.1691 0.2517; 0.4971 0.4112 0.2550; 0.5000 0.2476 0.4991; 0.3348 0.1651 0.7490; 0.3338 0.4934 0.0058; 0.5019 0.7533 0.9975; 0.3279 0.6648 0.2540; 0.4992 0.9233 0.2530; 0.4980 0.7555 0.4957; 0.5006 0.9239 0.7509; 0.6675 0.0017 0.0002; 0.8331 0.2474 0.0005; 0.6686 0.1661 0.2504; 0.6681 0.0004 0.4997; 0.8336 0.2501 0.4996; 0.6654 0.1666 0.7483; 0.8328 0.4157 0.7495; 0.6650 0.4969 0.9947; 0.8361 0.7520 0.9950; 0.8354 0.9229 0.2518; 0.6697 0.4918 0.5047; 0.8386 0.7527 0.5010; 0.6732 0.6649 0.7496; 0.8345 0.9188 0.7501", "Mg": "0.3328 0.0023 0.4989; 0.5014 0.4122 0.7490; 0.3321 0.4974 0.4942; 0.8372 0.4119 0.2500", "Nb": "0.3320 0.6684 0.7474; 0.6672 0.6674 0.2479", "N": "0.0013 0.9990 0.1876; 0.1654 0.2496 0.1870; 0.9990 0.1653 0.4386; 0.1573 0.4138 0.4369; 0.9997 0.0006 0.6886; 0.1671 0.2495 0.6883; 0.0006 0.1663 0.9369; 0.1668 0.4161 0.9396; 0.0063 0.5044 0.1852; 0.1678 0.7514 0.1886; 0.9990 0.6648 0.4395; 0.1585 0.9148 0.4366; 0.0002 0.4995 0.6910; 0.1623 0.7515 0.6890; 0.0004 0.6670 0.9375; 0.1658 0.9164 0.9405; 0.3330 0.0006 0.1889; 0.5014 0.2482 0.1884; 0.3325 0.1747 0.4350; 0.5089 0.4133 0.4388; 0.3323 0.9976 0.6965; 0.4998 0.2408 0.6853; 0.3333 0.1670 0.9394; 0.4990 0.4163 0.9463; 0.3332 0.4995 0.1934; 0.4973 0.7508 0.1876; 0.3333 0.6747 0.4398; 0.5090 0.9154 0.4364; 0.3235 0.5080 0.6964; 0.5043 0.7509 0.6880; 0.3327 0.6664 0.9391; 0.5006 0.9170 0.9399; 0.6668 0.9978 0.1876; 0.8333 0.2406 0.1848; 0.6689 0.1645 0.4381; 0.8336 0.4155 0.4454; 0.6689 0.9983 0.6888; 0.8332 0.2491 0.6897; 0.6661 0.1658 0.9372; 0.8336 0.4161 0.9401; 0.6594 0.5065 0.1870; 0.8363 0.7510 0.1876; 0.6681 0.6657 0.4361; 0.8340 0.9161 0.4386; 0.6730 0.5045 0.6897; 0.8349 0.7521 0.6885; 0.6674 0.6678 0.9403; 0.8339 0.9173 0.9388"}}, "run_times": ["one phase's search with PET-MAD, and its r²SCAN+rVV10 relaxations in our DFT code, 2 runs (96 atoms): 158 to 194 s each on 8 vCPUs (AMD EPYC).", "r²SCAN+rVV10 relaxations and responses to fields and strains, for 1 phase, in our DFT code (96 atoms): 126 s on one H200.", "the phases relaxed again in r²SCAN, in our DFT code, with steps from PET-MAD (96 atoms): 93 s on 8 vCPUs (AMD EPYC).", "r²SCAN relaxations and responses to fields and strains, for 1 phase, in our DFT code (96 atoms): 79 s on one H200.", "the phases relaxed again in PBEsol, in our DFT code, with steps from PET-MAD (96 atoms): 62 s on 8 vCPUs (AMD EPYC).", "PBEsol relaxations and responses to fields and strains, for 1 phase, in our DFT code (96 atoms): 68 s on one H200.", "the phases relaxed again in LDA, in our DFT code, with steps from PET-MAD (96 atoms): 76 s on 8 vCPUs (AMD EPYC).", "LDA relaxations and responses to fields and strains, for 1 phase, in our DFT code (96 atoms): 62 s on one H200.", "HSE06 relaxations and responses to fields and strains, for 1 phase, in our DFT code (96 atoms): 201 s on one H200."]}